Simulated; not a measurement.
{"formula": "La2MnAl3", "space_group": "P6_3/mmc", "property": "relaxed structure and formation energy", "method": {"name": "r²SCAN", "program": "dft", "known_error": "On magnetic metals in our tests, it missed measured formation enthalpies by 0.08 eV per atom and volumes by 2% on average. Its competing phases and elements may have used any of our builds. Put on one zero, their energies agreed within 0.13 meV per atom in nine of ten, but about one magnetic run in fifty ended in another state."}, "notes": ["A learned potential took the relaxation's first steps, and DFT finished it. No distortion of lower symmetry was looked for, except any that an order of spins or orbitals brings, so the crystal may be unstable against one.", "The hull is built from a list of measured and predicted phases of these elements, in the same method. Most of those were relaxed by a learned potential and then loosely by DFT, which in a few left the potential's cell as it was.", "In our tests the cohesive energies of 22 transition metals missed by 0.4 eV per atom on average, and a compound carries its elements' errors in proportion.", "The states at the Fermi level are averaged over about 0.1 eV.", "The formation energy is relative to double hcp La, antiferromagnetic δ-Mn (lower in r²SCAN than its usual form) and fcc Al.", "Our list of phases has no other structure of this formula, so none was compared.", "r²SCAN can give a metal moments that are too large, or that the real one lacks, and can choose the wrong order."], "structure": {"cell": {"a": 5.862, "c": 9.026}, "sites": [["La", "4f", "1/3", "2/3", 0.0702], ["Mn", "2a", 0, 0, 0], ["Al", "6h", 0.8354, 0.6708, 0.25]], "relaxed_in": "r²SCAN", "before_relaxation": {"source": "a calculated one from the Alexandria database", "space_group": "P6_3/mmc", "cell": {"a": 5.831, "c": 8.975}, "sites": [["La", "4f", "1/3", "2/3", 0.0632], ["Mn", "2a", 0, 0, 0], ["Al", "6h", 0.8373, 0.6746, 0.25]]}}, "values": {"formation_energy_eV_per_atom": -0.441, "energy_above_hull_meV_per_atom": 0, "cohesive_energy_eV_per_atom": 4.09, "band_gap_eV": 0.0, "states_at_fermi_level_per_eV_per_atom": 0.48, "unenhanced_sommerfeld_coefficient_mJ_per_K2_per_mol_of_atoms": 1.14, "density_g_per_cm3": 5.12, "volume_Å3_per_atom": 22.38, "magnetic_order": "antiferromagnetic", "kind_of_order_is_decided_in_this_method": true, "net_moment_μB_per_formula_unit": 0.0, "dimensions_of_bonding": 3, "is_polar": false, "nearest_neighbours_Å": {"Mn–Al": 2.81, "La–La": 3.25}, "neighbours": {"La": "4 La (1 at 3.25 and 3 at 3.61 Å), 9 Al (6 at 3.35 and 3 at 3.36 Å) and 3 Mn at 3.44 Å", "Mn": "6 Al at 2.81 Å and 6 La at 3.44 Å [icosahedron]", "Al": "2 Mn at 2.81 Å, 4 Al (2 at 2.90 and 2 at 2.97 Å) and 6 La (4 at 3.35 and 2 at 3.36 Å) [icosahedron]"}, "lowest_mixture_of_other_formulas": [{"formula": "LaAl", "space_group": "Cmcm", "share_of_atoms": 0.444, "formation_energy_eV_per_atom": -0.466, "structure_is_from": "the Materials Project"}, {"formula": "LaAl2", "space_group": "Fd-3m", "share_of_atoms": 0.333, "formation_energy_eV_per_atom": -0.541, "structure_is_from": "the Materials Project"}, {"formula": "Mn3Al", "space_group": "I4/mmm", "share_of_atoms": 0.222, "formation_energy_eV_per_atom": -0.186, "structure_is_from": "our own calculations"}], "energy_above_that_mixture_meV_per_atom": -12}, "run_times": {"relaxation_and_ground_state": ["The learned potential PET-OMat, first guess at the structure, which DFT may not use (12 atoms): 9 s on 4 vCPUs (AMD EPYC).", "r²SCAN single point, 5 runs (12 atoms, spin-polarised): from 9 s (48 k-points) to 34 s (288 k-points, light settings) on 4 vCPUs (Intel Xeon), summing to 2.0 min.", "r²SCAN single point, 9 runs (spin-polarised): from 10 s (24 atoms, 120 k-points, light settings) to 1.8 min (24 atoms, 300 k-points) on 16 vCPUs, summing to 4.4 min.", "r²SCAN relaxation, 3 runs (spin-polarised): from 13 s (12 atoms, 245 k-points, 6 steps) to 32 s (24 atoms, 90 k-points, 5 steps) on 16 vCPUs (AMD EPYC), summing to 62 s.", "r²SCAN single point with band energies (24 atoms, 300 k-points, bands at 111 k-points, spin-polarised): 69 s on 16 vCPUs (Intel Xeon).", "Together these used 1.9 vCPU-hours."]}}